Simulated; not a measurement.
{"formula": "IrAg2Zn3", "space_group": "Cmmm", "property": "vacancy", "of": {"defect": "Ag vacancy", "site": ["Ag", "2a", 0, 0, 0], "charge": 0}, "method": {"name": "r²SCAN supercell, relaxed in a fixed cell", "program": "dft", "known_error": "In 25 pure metals the vacancy's energy was 0.3 eV from the measured one on average and up to 1.1 eV off; no alloy or metallic compound was checked, and of magnetic compounds only two oxides, whose O vacancies were 0.3 and 0.9 eV too high."}, "notes": ["It is in a supercell of 72 atoms that repeats every 11.2 Å.", "An element's sites are numbered in the order in which the structure lists them.", "The values leave out spin–orbit coupling."], "caution": "Some of these results are doubtful; see the notes after them.", "structure": {"cell": {"a": 4.087, "b": 12.273, "c": 7.109}, "sites": [["Ir", "4i", 0, 0.3359, 0], ["Ag", "2a", 0, 0, 0], ["Ag", "2d", 0, 0, 0.5], ["Ag", "4j", 0, 0.3357, 0.5], ["Zn", "4l", 0, 0.5, 0.2364], ["Zn", "8n", 0, 0.1722, 0.2323]], "relaxed_in": "r²SCAN", "starting_structure": "a calculated one from the Alexandria database"}, "values": {"formation_energy_with_its_atom_put_in_its_element_eV": 0.4, "the_same_with_no_atom_moved_eV": 1.12, "element_as": "fcc Ag (space group Fm-3m)", "change_of_net_moment_muB": 0.0}, "ground_state": {"method": "r²SCAN", "program": "dft", "energy_above_hull_meV_per_atom": 72, "magnetic_order": "none"}, "notes_on_the_results": {"notes": ["Of the sites that DFT relaxed, the cheapest is Ag1. The energy with no atom moved is rough, since it adds the gain by relaxing as found on the relaxation's coarser k-points.", "Relaxing moves the nearest atoms: 8 Zn by 0.22 to 0.39 Å inwards; 4 Ir by 0.14 Å outwards. The distances that shorten by 0.4 Å or more, to under 3.6 Å, are 2 Zn–Zn from 3.36 to 2.80 Å and 2 Zn–Zn from 4.09 to 3.55 Å.", "The final run's finer k-points raised the vacancy's energy by 0.21 eV, which is included. A learned potential (PET-OMat) gave DFT its first guesses, and found no other low minimum by pushing the atoms around this vacancy. From the undistorted crystal, DFT reached the same energy. Also relaxed: Ag2, 0.24 eV higher (its largest move is Ag's 0.06 Å); Ag3, 0.25 eV higher (its largest move is Zn's 0.08 Å). That comparison is only on the relaxation's coarser k-points.", "The crystal lies above a mixture that has elemental Ag, so Ag's chemical potential in it may be above the element's, which would raise the energy by as much."]}, "run_times": {"this_property": ["The learned potential PET-OMat, relaxations of a supercell with a vacancy (71 atoms, 3 defect positions): 43 s on 16 vCPUs (Intel Xeon).", "r²SCAN relaxation in a fixed cell, 5 runs (16 k-points): from 31 s (71 atoms, 3 steps) to 88 s (71 atoms, 4 steps) on 16 vCPUs, summing to 4.1 min.", "r²SCAN single point, 13 runs: from 15 s (12 atoms, 750 k-points) to 1.9 min (71 atoms, 16 k-points, spin-polarised) on 16 vCPUs, summing to 12 min.", "r²SCAN single point (12 atoms, 96 k-points): 8 s on 4 vCPUs (Intel Xeon).", "Together these used 4.5 vCPU-hours.", "Its runs, timed or not, include those on the perfect crystal, but not any shared ones behind its element's energy."]}}